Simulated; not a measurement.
{"property": "capture of carriers at a defect's level", "host": "silicon", "formula": "Si", "space_group": "Fd-3m", "defect": "Te on a site of Si next to Te on a site of Si", "symbol": "Te_Si–Te_Si", "level": "(+2/+1)", "series": ["Capture at the levels of Te_Si–Te_Si in silicon", "Capture at the (+2/+1) level of Te_Si in silicon, alone and with a neighbouring defect"], "method": "Every value is calculated by DFT, and not measured, in our plane-wave PAW DFT code. Each is under its method's name: the screened hybrid HSE06; DD-r²SCAN, which is r²SCAN with a share of 1/ε∞ = 0.089 of unscreened exact exchange; the middle-range hybrid HISS; or plain r²SCAN, whose gap is too narrow. The cell has 216 sites, on r²SCAN's lattice, with a shifted 2×2×2 k-mesh and smooth cutoffs centred on 300 eV (HSE06, DD-r²SCAN, HISS and r²SCAN). Each charge's start came from a search of many sites, shapes and spins in r²SCAN and HSE06, on an earlier build. HSE06 relaxed those starts. To find two states that a downhill path joins, one charge's structure is then given the other charge and relaxed. Each method relaxed both states at those spins, and followed each along the line through the minima, with closed shells kept unpolarised. Lower electronic states were searched for at both minima's structures, and not at the other points. The points take a looser SCF tolerance than the default, which moved a test's energy by under 0.2 meV. Where the carrier leaves its orbital on the defect, the difference of the two curves is extended as a straight line. Levels have Kumagai and Oba's correction (Phys. Rev. B 89, 195205), and count from that method's own band edges. Cross-sections follow Alkauskas, Yan and Van de Walle (Phys. Rev. B 90, 075202), on each method's anharmonic curves. All take HSE06's electron–phonon coupling with the bands within 26 meV of the edge, uncorrected for the cell's charge, and a point charge's Sommerfeld factor at HSE06's harmonic mean mass. That analysis is by our own code. There is no spin–orbit coupling, dispersion term, vibrational entropy or narrowing of the gap by vibrations.", "lab_check": {"result": "This kind missed most of the marks that were set before it was compared with measurements. Only its levels passed. The figures are HSE06's, mostly for Si, Ge and GaN, and no gate oxide or silicon nitride was checked.", "levels": "Passed in HSE06 and DD-r²SCAN, and missed in the other two. 55 of 57 were found, and missed by 0.13 eV on average (10% of the gap), and by up to 0.67. DD-r²SCAN's missed by 0.13, HISS's by 0.18 and r²SCAN's by 0.28. Differences within a host missed by 0.14 eV, which is 90% of their mean size, though those over 0.2 eV had the right sign in 93% of pairs. The only three in oxides (Ga₂O₃ and ZnO) were all about 0.4 eV too shallow (34 to 71% of their depth). HSE06's gaps of GaN and AlN are 8% too narrow, and the other hybrids' 5 to 16% too wide. Oxides' gaps may be further off.", "relaxation_energies": "Missed. 20 were too large by 0.17 eV on average (53% of the measured mean), as an offset and not a factor, and the other hybrids' were larger still. In GaN about 0.07 eV of that comes from how the measured ones are defined. Changes within a host were good to 28%, and those over 0.1 eV had the right sign in 96% of pairs. Ten phonon energies were 37% too low, largely as they leave out the ions beyond the cell.", "light": "Missed. All 16 energies were too low, by 0.45 eV on average (17%; DD-r²SCAN's missed by 12% and HISS's by 11%) and by up to 1.3 in ZnO, though changes over 0.2 eV within a host all had the right sign. Ten widths in GaN were within 11% on average, but their order was unreliable.", "cross_sections": "Missed badly. 30 of 44 got a value. The 16 that release under three times their relaxation energy were off by a median factor of 10, and by up to 10⁵. The other 14 were off by a median factor of about 6,000, and by up to 10¹⁰ or more, nearly all too low, as were all 7 at attractive centres.", "barriers": "Missed. The cross-sections' own had a value for only 11, which missed by 0.02 eV on average, or as much as their size. Of the 16 classical barriers on the curves, 8 were under 0.1 eV, and the rest were 0.12 to 2.3 eV. So a high barrier or a small cross-section here doesn't show that the real capture is slow."}, "known_error": "A random sample, of 69 levels of 25 defects, was repeated in HSE06 in a cell about twice as large, at one k-point. In gaps over 2 eV the levels moved by 0.3% of the gap on average, the relaxation energies by 1.5% of their mean and the barriers by 5% of theirs. In narrower gaps those were 1.3%, 7% and 27%, the last mostly in a few cases. Cross-sections typically moved under twofold, but at worst by over 10⁵ (in Ge). By the later, fuller set of those repeats, about one in nine distances between the minima, and one in seven Huang–Rhys factors, moved by 10% or more. Searching 26 crossings in all coordinates changed their barriers by about 20% of their mean, and lowered 5 by over 0.1 eV. In a small cell, VASP's HSE06 repeated 172 sums of the two relaxation energies to 0.3% of their mean in the wider gaps, and to 0.5% in the narrower. In one more it ended in another electronic state, and was 55% higher. A barrier that rests on an extended curve is rough. Searching 61 defects again, with three times the random moves, found a lower state at 7 of their 183 stable charges (4%).", "definitions": "Q is the mass-weighted distance along the straight line from the higher charge's minimum (x = 0) to the lower's (x = 1). A charge's relaxation energy is its energy at the other's structure above its own minimum. Its phonon energy is from the cell's curvature along Q about that minimum, and its Huang–Rhys factor counts the phonons in its relaxation. A barrier on the curves is the least classical energy at which the two states meet, with the carrier at its band's edge. Tunnelling or a crossing off the line can make a real activation energy far lower, and a repulsive centre's field adds to it. Marcus's is (released − λ)²/4λ, for the mean relaxation energy λ, where the two are within twofold. A capture is inverted if it releases more than the final charge's relaxation energy. Light's energies are vertical ones, between the level and that band's edge. They're given where they lie in the gap and both charges keep the carrier on the defect, and don't show that it glows. A width is at half height, for a Gaussian. It takes one vibration along the line for all those in the cell, and so is narrower than they would give wherever soft and stiff ones both take part. A cross-section is for direct capture by many phonons alone, into one final structure, and is the coefficient over √(3kT/m), with the density-of-states mass. It leaves out capture through excited or hydrogen-like states, other vibrations, Auger capture and light, so a real one can be far larger. The carrier is taken to be in its band, though many oxides trap holes by themselves. A host's atom between the sites, with an empty site beside it, has sometimes just swung aside by about 1 Å, with its bonds whole. A small v is a vacancy.", "notes_with_values_in_HSE06_unless_they_name_another_method": ["Some of these results are doubtful; see the notes after them."], "band_gap_eV": {"HSE06": 1.14, "DD-r²SCAN": 1.15, "HISS": 1.42, "r²SCAN": 0.77}, "level_above_valence_band_eV": {"HSE06": 0.82, "DD-r²SCAN": 0.75, "HISS": 1.09, "r²SCAN": 0.48}, "distance_between_the_minima_u½Å": {"HSE06": 1.04, "DD-r²SCAN": 1.1, "HISS": 1.06, "r²SCAN": 1.06}, "longest_move_of_an_atom_Å": {"HSE06": 0.08, "DD-r²SCAN": 0.08, "HISS": 0.08, "r²SCAN": 0.08}, "states": [{"charge": 2, "net_spin_μB": 0, "structure_in_HSE06": "One Te lies on a 4-fold site of Si, with 3 Si at 2.57 Å. One Te lies between the sites, with 6 Si at 2.54 to 3.20 Å. A 4-fold site of Si is empty, 2.37 Å from the Te and 1.03 Å from the Te. Those two atoms are 3.40 Å apart.", "relaxation_energy_eV": {"HSE06": 0.03, "DD-r²SCAN": 0.04, "HISS": 0.03, "r²SCAN": 0.03}, "phonon_energy_meV": {"HSE06": 16, "DD-r²SCAN": 16, "HISS": 16, "r²SCAN": 15}, "Huang_Rhys_factor": {"HSE06": 2.1, "DD-r²SCAN": 2.4, "HISS": 2.2, "r²SCAN": 2.0}}, {"charge": 1, "net_spin_μB": 1, "structure_in_HSE06": "One Te lies on a 4-fold site of Si, with 3 Si at 2.57 Å. One Te lies 0.95 Å from a 4-fold site of Si, with 6 Si at 2.57 to 3.25 Å. Those two atoms are 3.36 Å apart.", "relaxation_energy_eV": {"HSE06": 0.03, "DD-r²SCAN": 0.03, "HISS": 0.03, "r²SCAN": 0.03}, "phonon_energy_meV": {"HSE06": 16, "DD-r²SCAN": 16, "HISS": 15, "r²SCAN": 14}, "Huang_Rhys_factor": {"HSE06": 1.9, "DD-r²SCAN": 2.2, "HISS": 2.0, "r²SCAN": 1.9}}], "electron_capture": {"reaction": "Te_Si–Te_Si(+2) + e⁻ → Te_Si–Te_Si(+1)", "centre": "attractive", "energy_released_eV": {"HSE06": 0.31, "DD-r²SCAN": 0.4, "HISS": 0.33, "r²SCAN": 0.3}, "barrier_rests_on_an_extended_curve_in": "HSE06, HISS and r²SCAN", "barrier_on_the_curves_eV": {"HSE06": "0.8 to 2.3, by where the extension begins", "DD-r²SCAN": "not found, as too few points count", "HISS": 0.85, "r²SCAN": "0.8 to 2.1, by where the extension begins"}, "Marcus's_barrier_eV": {"HSE06": 0.61, "DD-r²SCAN": 0.88, "HISS": 0.67, "r²SCAN": 0.62}, "emitted_light_eV": {"HSE06": 0.28, "DD-r²SCAN": 0.36, "HISS": 0.3, "r²SCAN": 0.27}, "its_width_at_0_K_eV": {"HSE06": 0.05, "DD-r²SCAN": 0.05, "HISS": 0.05, "r²SCAN": 0.04}, "absorbed_light_that_frees_the_carrier_eV": {"HSE06": 0.35, "DD-r²SCAN": 0.43, "HISS": 0.36, "r²SCAN": 0.33}, "doubts_on_the_cross_section": "An attractive centre often captures much faster through its hydrogen-like states.", "direct_multiphonon_cross_section_at_300_K_cm²": {"HISS": 8.9e-21}, "in_HSE06": {"coupling_eV_per_u½Å": 0.027, "coupling_taken_at": "Te_Si–Te_Si(+2)", "Sommerfeld_factor_at_300_K": 15.0}}, "hole_capture": {"reaction": "Te_Si–Te_Si(+1) + h⁺ → Te_Si–Te_Si(+2)", "centre": "repulsive", "energy_released_eV": {"HSE06": 0.82, "DD-r²SCAN": 0.75, "HISS": 1.09, "r²SCAN": 0.48}, "barrier_rests_on_an_extended_curve_in": "HSE06, DD-r²SCAN, HISS and r²SCAN", "barrier_on_the_curves_eV": {"HSE06": "over 2.5", "DD-r²SCAN": "over 2.5", "HISS": "over 2.5", "r²SCAN": "1.5 to 2.5, by where the extension begins"}, "Marcus's_barrier_eV": {"HSE06": "over 2.5", "DD-r²SCAN": "over 2.5", "HISS": "over 2.5", "r²SCAN": 1.76}, "emitted_light_eV": {"HSE06": 0.79, "DD-r²SCAN": 0.71, "HISS": 1.06, "r²SCAN": 0.45}, "its_width_at_0_K_eV": {"HSE06": 0.06, "DD-r²SCAN": 0.06, "HISS": 0.06, "r²SCAN": 0.05}, "absorbed_light_that_frees_the_carrier_eV": {"HSE06": 0.85, "DD-r²SCAN": 0.79, "HISS": 1.12, "r²SCAN": 0.5}, "doubts_on_the_cross_section": "In HSE06 the capture releases over three times its relaxation energy, where one vibration gives far too little, and other routes usually take over.", "direct_multiphonon_cross_section_at_300_K_cm²": {"HSE06": "under 1e-24", "DD-r²SCAN": "under 1e-24", "HISS": "under 1e-24"}, "in_HSE06": {"coupling_eV_per_u½Å": 0.0034, "coupling_taken_at": "Te_Si–Te_Si(+2)", "Sommerfeld_factor_at_300_K": 0.042}}, "agreement_between_methods": {"the_level_lies": {"in the gap's upper half": "HSE06, DD-r²SCAN, HISS and r²SCAN"}, "the_electron's_capture_is": {"inverted": "HSE06, DD-r²SCAN, HISS and r²SCAN"}, "the_hole's_capture_is": {"inverted": "HSE06, DD-r²SCAN, HISS and r²SCAN"}, "range_of_λ_among_the_hybrids_as_percent_of_its_mean": 13}, "atoms_in_HSE06": {"orbital_that_takes_the_carrier": "By Löwdin's projections at x = 0.5 and one k-point, which can make like atoms differ, it has 10% on Si1 (mostly p), 10% on Si2 (mostly p), 8% on Si3 (mostly p) and 7% on Te2 (mostly s), and 24% on the half of the atoms that is furthest from the defect.", "bonds_and_near_distances_that_change_most_Å_from_+2_to_+1": ["Si3–Te2 2.541 → 2.569", "Si1–Te2 2.541 → 2.569", "Si2–Te2 2.541 → 2.569", "Si8–Si1 2.353 → 2.339", "Si9–Si2 2.353 → 2.339", "Si3–Si7 2.353 → 2.339"], "columns": "atom | place at x = 0, in Å from the defect's middle | move to x = 1, in Å | moments at x = 0 and 1, in μB", "nearest_atoms": ["Te1 | -1.11 1.11 1.11 | -0.02 0.02 0.02 | 0.00 0.02", "Te2 | 0.85 -0.85 -0.85 | -0.04 0.04 0.04 | 0.00 0.04", "Si1 | 1.82 1.29 -1.82 | 0.02 0.02 -0.02 | 0.00 0.08", "Si2 | -1.29 -1.82 -1.82 | -0.02 -0.02 -0.02 | 0.00 0.07", "Si3 | 1.82 -1.82 1.29 | 0.02 -0.02 0.02 | 0.00 0.08", "Si4 | 0.34 2.61 2.61 | 0.01 0.00 0.00 | 0.00 0.01", "Si5 | -2.61 -0.34 2.61 | 0.00 -0.01 0.00 | 0.00 0.01", "Si6 | -2.61 2.61 -0.34 | 0.00 0.00 -0.01 | 0.00 0.01", "Si7 | 3.08 -3.08 -0.25 | -0.01 0.01 0.00 | 0.00 0.01", "Si8 | 3.08 -0.25 -3.08 | -0.01 0.00 0.01 | 0.00 0.01", "Si9 | 0.25 -3.08 -3.08 | 0.00 0.01 0.01 | 0.00 0.01"]}, "curves_in_HSE06": {"columns": "x | Q in u½Å | the cell's energy in eV above its own minimum, of Te_Si–Te_Si(+2) | of Te_Si–Te_Si(+1). Brackets mark a point that the curve leaves out, as one charge's electrons are changing their state there or before it, and a dash one that wasn't obtained.", "points": ["-8.87 | -9.21 | 2.586 | –", "-6.42 | -6.67 | 1.389 | –", "-4.16 | -4.32 | 0.595 | (0.745)", "-2.00 | -2.08 | 0.139 | 0.261", "0.00 | 0.00 | 0.000 | 0.030", "0.25 | 0.26 | 0.002 | 0.017", "0.50 | 0.52 | 0.009 | 0.008", "0.75 | 0.78 | 0.020 | 0.002", "1.00 | 1.04 | 0.035 | 0.000", "3.12 | 3.24 | 0.336 | 0.147", "5.27 | 5.47 | (0.929) | 0.603", "7.50 | 7.78 | (1.779) | 1.380", "10.04 | 10.43 | (2.919) | 2.543"]}, "host_crystal": {"primitive_cell_Å": ["0.0000 2.7221 -2.7221", "-2.7221 -2.7221 0.0000", "0.0000 2.7221 2.7221"], "supercell_matrix": [[-3, -6, -3], [-3, 0, 3], [-3, 0, -3]], "nearest_image_Å": 16.3, "means_over_directions_in_HSE06": {"optical_permittivity": 11.22, "static_permittivity": 11.2}, "masses_of_one_band_and_valley_in_HSE06": {"electron": {"density_of_states": 0.32, "harmonic_mean": 0.26}, "hole": {"density_of_states": 0.57, "harmonic_mean": 0.22}}}, "notes_on_the_results": {"notes_with_values_in_HSE06_unless_they_name_another_method": ["In Te_Si–Te_Si(+2), Te has left its site.", "In r²SCAN the range of the hole's barrier includes an extension from a point at which two orbitals seem to mix, which tends to be too high.", "In r²SCAN the carrier's orbital reaches across much of the cell, so its values may depend on the cell's size."]}, "run_times": ["HSE06 relaxation and search for lower electronic states in our DFT code, 3 runs (216 atoms): 29 to 38 s each on one H100.", "HSE06 in our DFT code: both charges' relaxations, the points of both curves, and the searches for lower electronic states (216 atoms): 284 s on one H100.", "HSE06 relaxation of the perfect supercell, and band edges in the primitive cell, in our DFT code (216 atoms): 23 s on one H200.", "HSE06 electron–phonon couplings with the band edges in our DFT code (216 atoms): 247 s on one H100.", "DD-r²SCAN in our DFT code: both charges' relaxations, the points of both curves, and the searches for lower electronic states (216 atoms): 341 s on one H100.", "DD-r²SCAN relaxation of the perfect supercell, and band edges in the primitive cell, in our DFT code (216 atoms): 19 s on one H200.", "HISS in our DFT code: both charges' relaxations, the points of both curves, and the searches for lower electronic states (216 atoms): 405 s on one H100.", "HISS relaxation of the perfect supercell, and band edges in the primitive cell, in our DFT code (216 atoms): 29 s on one H100.", "r²SCAN in our DFT code: both charges' relaxations, the points of both curves, and the searches for lower electronic states (216 atoms): 2,495 s on 32 vCPUs (AMD EPYC 9755).", "r²SCAN relaxation of the perfect supercell, and band edges in the primitive cell, in our DFT code (216 atoms): 36 s on 32 vCPUs (AMD EPYC)."]}